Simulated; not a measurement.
{"formula": "WO(PO4)", "space_group": "C2/c", "property": "refractive index and optical absorption", "method": {"name": "r²SCAN+U by independent particles, moved to HSE06's gap, without excitons, local fields, phonons or spin–orbit coupling", "program": "dft", "known_error": "We have no test on magnets, and in our tests on 54 other crystals with direct gaps over 1.2 eV, it missed the refractive index measured below the gap by 3% on average."}, "notes": ["In a magnet one shift for all transitions is crude, and those within an ion's own shell, which colour many such crystals, are missing. If p, d or f levels of W form a band edge, spin–orbit coupling mixes them, which can brighten a weak or forbidden transition, though not one that parity forbids, and can shrink the spread between polarisations.", "Spin–orbit coupling, which is left out, may change the gap and this spectrum.", "The onsets share the error of HSE06's gap. In our one test on a magnet of a 4d or 5d metal HSE06's gap was about 2 eV wider than the measured one, and in 44 magnetic insulators of 3d metals it missed by 0.7 eV on average.", "The remaining notes are on the crystal's structure and ground state.", "The gap in r²SCAN+U may be too narrow, but a U on Mo or W can also open a gap in a crystal that is really a metal.", "The magnetic orders were compared without spin–orbit coupling, which is strong on W, and can change which is lowest.", "r²SCAN+U can choose the wrong magnetic order, or give one to a crystal that really has none.", "A U can give moments to a compound with one d electron that really has none, as it does the metal SrVO₃, and VO₂, whose ions really pair."], "caution": "Some of these results are doubtful; see the notes after them.", "values": {"refractive_index_at_long_wavelengths": 2.09, "electronic_permittivity": 4.35, "refractive_index_at_589_nm": 2.11, "refractive_index_at_589_nm_by_polarisation": {"perpendicular to the bc plane": 2.02, "along b": 2.05, "along c": 2.26}, "birefringence_at_long_wavelengths": 0.361, "birefringence_at_589_nm": 0.245, "abbe_number": null, "onset_of_direct_absorption_at_1_per_μm_eV": 1.32, "onset_above_band_gap_eV": 0.33, "onset_of_direct_absorption_at_10_per_μm_eV": 3.44, "direct_absorption_at_589_nm_per_μm": 2.0, "efficiency_of_an_ideal_solar_cell_0.5_μm_thick_by_direct_absorption_percent": 18.9}, "structure": {"cell": {"a": 7.432, "b": 7.314, "c": 7.338, "beta": 120}, "sites": [["W", "4a", 0, 0, 0], ["P", "4e", 0, 0.3824, 0.25], ["O", "4e", 0, 0.9372, 0.25], ["O", "8f", 0.0069, 0.2605, 0.4236], ["O", "8f", 0.1898, 0.4921, 0.8417]], "relaxed_in": "r²SCAN+U (U = 3 eV on W)", "starting_structure": "a calculated one from the Materials Project"}, "ground_state": {"method": "r²SCAN+U", "program": "dft", "energy_above_hull_meV_per_atom": 15, "magnetic_order": "antiferromagnetic"}, "notes_on_the_results": {"notes": ["Every transition is moved down by 0.04 eV, which makes the least direct gap 1.18 eV, as in HSE06. The band gap in HSE06 is 0.98 eV, and without phonons nothing is absorbed between the two.", "The transition across r²SCAN+U's least direct gap is forbidden or nearly so: its Kane energy 2|p|²/m is under 0.01 eV. The first transition at that point whose mean Kane energy is 1 eV or more lies 2.24 eV higher.", "Some polarisation reaches 1 per μm at 1.23 eV, and at 3.08 eV all of them do, a spread of 1.85 eV. The first polarisation lies along c and the last at 53° from a, 66° apart. In between, the strongest absorption falls back to 1.3 per μm, at 3.06 eV.", "Up to 8 eV, the mean ε₂, smoothed by 0.1 eV, has peaks of 0.47 at 1.7 eV, 5.1 at 4.3 eV, 5.1 at 4.9 eV and 1.5 at 7.5 eV.", "Light of 589 nm lies above the direct gap, so the index there is the real part of a complex one, which we haven't tested and which can change fast with the wavelength. The mean index rises by 0.0493 from 656 to 486 nm, for an Abbe number of 22.6, which doesn't count, since the crystal absorbs at or near those wavelengths.", "Sunlight (AM1.5G) offers 49.1 mA/cm² above the band gap of 0.98 eV, of which a film 500 nm thick on a mirror, with no reflection at its front, absorbs 30.1 by direct transitions. With only the radiative loss of a perfect absorber with that gap, a film's efficiency would be 18.9%.", "HSE06 can hold up moments and open a false gap in a compound of a 4d or 5d metal that is really a metal, as many ruthenates and molybdates are.", "The remaining notes are on the crystal's structure and ground state.", "The crystal's relaxation began in space group P-1 with 14 atoms in the primitive cell, and ended within 0.03 Å of the higher symmetry of space group C2/c.", "The crystal lies 15 meV per atom above another structure of this formula, one from the Materials Project in space group P2_12_12_1."]}, "run_times": {"this_property": ["HSE06 single point with band energies, 2 runs (28 atoms, 3×3×3 k-mesh, bands at 8 k-points, spin-polarised): 42 to 52 s each on 16 vCPUs.", "PBEsol+U single point, 2 runs (28 atoms, 8 k-points, spin-polarised): 9 s each on 4 vCPUs (Intel Xeon).", "PBEsol+U search for the lowest filling of the orbitals (28 atoms, 8 k-points, spin-polarised, light settings): 65 s on 4 vCPUs (Intel Xeon 6975P-C).", "r²SCAN+U single point with independent-particle optics (28 atoms, 5×5×5 k-mesh, 196 bands, k·p interpolation between the k-points, spin-polarised): 96 s on 16 vCPUs (AMD EPYC).", "r²SCAN+U single point with independent-particle optics (28 atoms, 5×5×5 k-mesh, 1 k-point for the optics, 56 empty bands, spin-polarised): 46 s on 16 vCPUs (AMD EPYC).", "Together these used 68 vCPU-minutes."]}}